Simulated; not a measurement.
{"formula": "BiCm3Sn4O14", "space_group": "R-3m", "property": "Mössbauer parameters", "of": {"nucleus": "119Sn"}, "method": {"name": "r²SCAN", "program": "dft", "known_error": "In our tests its isomer shifts missed 27 measured ones by 0.12 mm/s on average, and its splittings were typically a quarter off, and too large for tin(II)."}, "notes": ["The parameters are for atoms at rest. Velocities are for the γ ray of 23.87 keV. The splitting has the sign of eQVzz, for the excited level's tabulated quadrupole moment Q of −132 mb (Stone, IAEA, INDC(NDS)-0833, 2021). A site's number counts its element's sites in the structure's order.", "The hyperfine field rests on the calculated magnetic order, leaves out its orbital and dipolar parts, and isn't given as a value. At Sb in Pd₂MnSb it was 15% too large (Phys. Rev. C 13, OSTI 7362589).", "The isomer shift is against CaSnO₃ or SnO₂, from the density at the nucleus by a straight line that is fitted to the measured shifts of 27 sites. How well it ranks similar crystals hasn't been tested.", "Spin–orbit coupling is left out, which can move the gradients at and beside Bi, Cm and Sn. In our tests it moved some heavy elements' by next to nothing, and Bi's in Bi₂Se₃ by over half.", "The gradients are those of the magnetic state, whose order, uneven filling of the orbitals or slight distortion can give a site a gradient or an asymmetry that the structure's symmetry forbids.", "The remaining notes are on the crystal's structure and ground state.", "Nearly all the compounds of Cm from which the hull is built are copies of like elements' compounds, so a missing competing phase is likelier than usual.", "With spin–orbit coupling a gap in r²SCAN is usually too narrow, so it needn't be nearer the real one than the gap without.", "r²SCAN can choose the wrong magnetic order, or give one to a crystal that really has none."], "caution": "The crystal's structure or ground state is in some doubt; see the notes after the results.", "values": {"sites": {"Sn1": {"isomer_shift_mm_per_s": 0.13, "quadrupole_splitting_mm_per_s": -0.59, "Vzz_1e21_V_per_m2": 7.07, "asymmetry": 0, "Vzz_axis": "along c", "contact_hyperfine_field_T": null}, "Sn2": {"isomer_shift_mm_per_s": 0.12, "quadrupole_splitting_mm_per_s": -0.56, "Vzz_1e21_V_per_m2": 6.73, "asymmetry": 0.17, "Vzz_axis": "at 59° to its shortest bond (to O)", "contact_hyperfine_field_T": null}}, "mean_isomer_shift_mm_per_s": 0.13}, "structure": {"cell": {"a": 7.501, "c": 18.291}, "sites": [["Bi", "3a", 0, 0, 0], ["Cm", "9d", 0.5, 0, 0.5], ["Sn", "3b", 0, 0, 0.5], ["Sn", "9e", 0.5, 0, 0], ["O", "6c", 0, 0, 0.1255], ["O", "18h", 0.1374, 0.8626, 0.6948], ["O", "18h", 0.1386, 0.8614, 0.4444]], "relaxed_in": "r²SCAN", "starting_structure": "a guess, made by putting other elements into another crystal's structure, with its cell estimated from like compounds, by learned potentials and a fit to DFT's volumes"}, "ground_state": {"method": "r²SCAN", "program": "dft", "energy_above_hull_meV_per_atom": 3, "magnetic_order": "ferrimagnetic", "kind_of_order_is_decided_in_this_method": false}, "notes_on_the_results": {"notes": ["At Sn1 the calculation gives a contact hyperfine field of +2.4 T, counted as positive along the crystal's net spin moment.", "At Sn2 the calculation gives a contact hyperfine field of +0.6 to +4.2 T, counted as positive along the crystal's net spin moment.", "By Löwdin's projections, Sn1's valence shell holds 0.82 s and 1.47 p electrons, of which the p orbital along the axis of Vzz holds 0.48 electrons, and the two across it 0.50 each on average; Sn2's valence shell holds 0.82 s and 1.48 p electrons, of which the p orbital along the axis of Vzz holds 0.48 electrons, and the two across it 0.50 each on average. These counts move charge from anions to cations, so they compare only between sites with like neighbours, and to about 0.03 electron. In our tests an imbalance of under 0.2 electron followed the gradient poorly. In a few test crystals an s electron was worth about +3.6 mm/s of shift, and a p electron −0.4.", "The remaining notes are on the crystal's structure and ground state.", "The magnetic order is undecided, since the lowest states are too close to rank with confidence.", "The gap depends on the order: in r²SCAN and on the same k-points, another state, with opposed spins and no net moment, has a gap that is 0.16 eV wider.", "Without spin–orbit coupling, a wide gap in r²SCAN of an oxide of Bi is typically within about 10% of the measured edge of absorption."]}, "run_times": {"this_property": ["r²SCAN single point with electric field gradients (22 atoms, 128 k-points, spin-polarised): 69 s on 16 vCPUs (Intel Xeon).", "r²SCAN single point (22 atoms, 128 k-points, spin-polarised): 31 s on 16 vCPUs (AMD EPYC).", "Together these used 27 vCPU-minutes."]}}